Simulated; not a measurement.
{"formula": "SrMgInSn2", "space_group": "I-4m2", "property": "electric field gradients and quadrupole couplings", "method": {"name": "r²SCAN", "program": "dft", "known_error": "In our tests on 74 crystals, 83 quadrupole couplings of various elements lay typically 10% from the measured ones, and within 25% four times in five, though small ones can be far off."}, "notes": ["The gradients are for atoms at rest. Vzz is the tensor's principal value of largest size. A coupling is the size of eQVzz/h, for the isotope's tabulated quadrupole moment Q (Stone, IAEA, INDC(NDS)-0833, 2021).", "Spin–orbit coupling is left out, which can move the gradients at and beside In and Sn. In our tests it moved some heavy elements' by next to nothing, and Bi's in Bi₂Se₃ by over half.", "The remaining notes are on the crystal's structure and ground state.", "r²SCAN puts grey tin, the reference for Sn, about 0.1 eV per atom too far below white tin, the metal (against the real difference in Mehl et al., arXiv:2010.07168). So a metal's formation energy can be about 0.1 eV too high for each Sn atom, as our fit to measured intermetallics also finds, with a wide scatter. That changes its energy above the hull only where elemental Sn is a competing phase."], "caution": "Some of these results are doubtful; see the notes after them.", "structure": {"cell": {"a": 4.617, "c": 13.598}, "sites": [["Sr", "2a", 0, 0, 0], ["Mg", "2c", 0, 0.5, 0.25], ["In", "2d", 0, 0.5, 0.75], ["Sn", "4e", 0, 0, 0.3878]], "relaxed_in": "r²SCAN", "starting_structure": "a calculated one from the Alexandria database"}, "values": {"sites": {"Sr": {"Vzz_1e21_V_per_m2": 2.58, "asymmetry": 0.0, "isotope": "87Sr", "quadrupole_coupling_size_MHz": 19.0, "highest_NQR_line_MHz": 3.17}, "Mg": {"Vzz_1e21_V_per_m2": -0.27, "asymmetry": 0.0, "isotope": "25Mg", "quadrupole_coupling_size_MHz": 1.28, "highest_NQR_line_MHz": 0.385}, "In": {"Vzz_1e21_V_per_m2": 3.68, "asymmetry": 0.0, "Vzz_axis": "along c", "isotope": "115In", "quadrupole_coupling_size_MHz": 68.7, "highest_NQR_line_MHz": 11.5}, "Sn": {"Vzz_1e21_V_per_m2": -16.4, "asymmetry": 0.65}}}, "ground_state": {"method": "r²SCAN", "program": "dft", "energy_above_hull_meV_per_atom": 41, "magnetic_order": "none"}, "notes_on_the_results": {"notes": ["By Löwdin's projections, In's p orbital along the axis of Vzz holds 0.69 electrons, and the two across it 0.81 each on average. These counts move charge from anions to cations, so they compare only between sites with like neighbours, and to about 0.03 electron. In our tests an imbalance of under 0.2 electron followed the gradient poorly.", "At Sr, Mg and Sn, a coarser mesh of k-points may change the gradient by up to a quarter, or by 0.04 × 10²¹ V/m² where it is small."]}, "run_times": {"this_property": ["r²SCAN single point with electric field gradients, 2 runs (5 atoms): 24 s (1,600 k-points) and 36 s (2,700 k-points) on 4 vCPUs (AMD EPYC).", "r²SCAN single point (5 atoms, 800 k-points): 21 s on 4 vCPUs (AMD EPYC).", "Together these used 5.4 vCPU-minutes."]}}